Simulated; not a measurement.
{"property": "adsorption energy", "adsorbate": "APTES", "adsorbate_name": "(3-aminopropyl)triethoxysilane", "adsorbate_formula": "C9H23NO3Si", "surface": "Ru(0001), with a quarter layer of O in hcp hollows (2×2)", "series": ["Adsorption of APTES on metals with adsorbed O, changing the metal, with its usual cover of O", "Adsorption of APTES on the metals, nitrides and oxides that meet in selective deposition, changing the surface", "Adsorption of APTES on Ru(0001), changing how the surface is ended"], "definition": "The energy of the slab with one adsorbate, less those of the relaxed clean slab and the free adsorbate, so that a negative one means binding. It has no zero-point, thermal or spin–orbit term.", "method": "Plane-wave PAW DFT, with a dipole correction and Gaussian smearing of 0.2 eV, extrapolated to none. r²SCAN+rVV10 relaxed the slabs at a cutoff of 570 eV with a shifted 2×2 mesh, and their energies are single points with a shifted 3×3 mesh. rev-vdW-DF2 and vdW-DF2 each relaxed the lowest structure and its references again, with no search of its own (so a looser form may be lower in it) and with the slab scaled to its own lattice, at 510 eV (570 for vdW-DF2). The free adsorbate is in a box, at Γ with 0.01 eV of smearing, relaxed from a conformer that the learned potential OrbMol chose. The DFT code's cutoffs are the middle of a smooth edge, and its single points have its search for lower electronic states. The slab's runs have no spin.", "slab": "The slab was cut from the bulk crystal, with 4 atomic layers. The lowest 2 are held at the bulk's places. Its pattern was then repeated in a wider cell. Its cell has 112 Ru and 7 O, and one adsorbate on one side, which is 0.57 per nm².", "search": "The learned potential PET-MAD with D3 and another learned potential proposed poses from 240 starts and 48 further moves. DFT took a few steps in 10 trials, and went on to relax 4. The search was for the whole molecule, and didn't look for its reactions, whose products may lie much lower. Starts were put in contact, so a barrier may lie between the gas and a structure here.", "known_errors": "This sort of face wasn't checked against measurements. On others r²SCAN+rVV10 mostly bound small adsorbates too strongly, with mean errors of 23% for atoms, radicals and CO on bare metals, 31% for other molecules there and 41% on bare conducting compounds. Against the RPA on its own structures, on Cu, Ru, Mo and TiN, r²SCAN+rVV10 bound molecules more strongly by 0.42 eV on average (44%, in 38 cases), and atoms and radicals by 0.45 eV (12%, in 17). rev-vdW-DF2 did so by 21% and 13%. In 70 random cases, two searches that were at least as thorough as this one differed by over 0.05 eV in five (by up to 1.2 eV, or about 50%), and in a sixth only one of them found a minimum with the molecule whole. So a lower structure is missed in a few per cent or more. In 25 cases, 1.3 to 2 times the area moved the energy by 0.02 eV on average (1%), and 0.19 at most. On ten metallic faces two more held layers moved CO's and O's energies by 0.06 eV on average (2%), and by 0.13 at most.", "adsorption_energy_eV": {"r²SCAN+rVV10": -2.89, "rev-vdW-DF2": -2.41, "vdW-DF2": -1.89}, "agreement": "The 3 functionals agree on the sign. They span 1.00 eV, or 35% of r²SCAN+rVV10's value.", "log10_of_the_desorption_rate_per_s": {"about": "Only an estimate, which takes the binding energy for the barrier. Its prefactor of 1e16 per second is assumed, and could be off by two or three powers of ten. Each 0.1 eV of error in the energy is about another, and r²SCAN+rVV10 mostly binds too strongly, so the true rate is probably higher, and may lie outside the range. A reaction may come first.", "150 °C": {"r²SCAN+rVV10": -18, "range_over_the_functionals": [-18, -7]}, "300 °C": {"r²SCAN+rVV10": -9, "range_over_the_functionals": [-9, -1]}}, "in_r²SCAN+rVV10": {"geometry": {"about": "A bond here is a distance within 0.4 Å of the sum of two covalent radii, or 0.3 Å with H.", "binding": "Its N is bonded to 1 Ru of the surface; 2 of its O are each bonded to 1 Ru of the surface.", "bonds_to_the_surface": {"adsorbate N (which had bonds to 1 C and 2 H) to surface Ru": {"ang": [2.25], "bond_index_ICOBI": [0.33]}, "adsorbate O (which had bonds to 1 C and 1 Si) to surface Ru": {"ang": [2.42], "bond_index_ICOBI": [0.14]}, "adsorbate O (which had bonds to 1 C and 1 Si) to surface Ru (which had 1 O among its neighbours)": {"ang": [2.5], "bond_index_ICOBI": [0.1]}}, "height_of_its_lowest_N_over_the_outermost_O_ang": 1.07, "its_most_changed_bonds_free_and_adsorbed_ang": {"Si–O": [[1.633, 1.671], [1.641, 1.653], [1.631, 1.633]], "C–O": [[1.428, 1.466], [1.424, 1.444], [1.427, 1.435]], "C–N": [[1.466, 1.491]]}, "largest_move_in_the_slab_but_for_H_ang": {"O": 0.09}, "shortest_distance_to_its_periodic_images_ang": 6.12}, "parts_of_the_energy_eV": {"straining_the_slab": 0.18, "straining_the_adsorbate": 0.52, "between_its_periodic_images_without_the_slab": 0.0, "joining_the_two_in_those_shapes": -3.59}, "rVV10's_term_within_the_whole_eV": -1.26, "bader_charges_e": {"net_on_the_adsorbate's_atoms": 0.2, "at_its_closest_bonds_before_and_after": {"adsorbate N (which had bonds to 1 C and 2 H)": [-1.04, -1.05], "surface Ru": [-0.01, 0.14], "adsorbate O (which had bonds to 1 C and 1 Si)": [-1.41, -1.38], "surface Ru (which had 1 O among its neighbours)": [0.24, 0.33]}}, "dipole_of_the_free_adsorbate_debye": 0.58, "work_function_clean_and_covered_eV": [5.29, 3.83], "d_band_centre_of_the_clean_site_from_the_fermi_level_eV": {"Ru": -1.64}, "other_relaxed_structures": [{"binding": "Its N is bonded to 1 Ru of the surface; 1 of its H is bonded to 1 Ru of the surface. It donates 1 hydrogen bond.", "closest_bonds": ["adsorbate N (which had bonds to 1 C and 2 H) to surface Ru, 2.21 Å", "adsorbate H (which had bonds to 1 C) to surface Ru, 2.02 Å"], "energy_from_the_same_zero_eV": -2.84}, {"binding": "Its N is bonded to 1 Ru of the surface; 1 of its H is bonded to 1 Ru of the surface.", "closest_bonds": ["adsorbate N (which had bonds to 1 C and 2 H) to surface Ru, 2.21 Å", "adsorbate H (which had bonds to 1 C) to surface Ru, 2.03 Å"], "energy_from_the_same_zero_eV": -2.8}], "structure": {"about": "In Å, from the slab's nearest atom, with z along the outward normal.", "cell_ang": [[14.271, 0.0, 0.0], [-7.136, 12.359, 0.0], [0.0, 0.0, 31.0]], "adsorbate": ["N 3.85 -3.43 2.30", "C 4.88 -3.05 3.30", "C 5.11 -1.54 3.39", "C 3.94 -0.72 3.96", "Si 3.78 1.08 3.46", "O 3.73 1.93 4.85", "C 3.36 3.31 4.95", "C 2.55 3.53 6.20", "O 5.01 1.66 2.49", "C 6.11 2.34 3.18", "C 6.91 1.40 4.06", "O 2.40 1.43 2.62", "C 1.11 1.52 3.26", "C 0.34 0.22 3.18", "H 3.53 -4.38 2.49", "H 3.03 -2.84 2.41", "H 4.56 -3.43 4.28", "H 5.80 -3.55 3.03", "H 5.99 -1.39 4.01", "H 5.40 -1.18 2.39", "H 3.96 -0.75 5.05", "H 2.98 -1.16 3.66", "H 4.28 3.91 5.00", "H 2.82 3.63 4.06", "H 3.11 3.22 7.08", "H 1.62 2.96 6.17", "H 2.30 4.59 6.31", "H 5.69 3.17 3.75", "H 6.73 2.76 2.40", "H 7.31 0.58 3.46", "H 6.31 1.01 4.88", "H 7.75 1.96 4.48", "H 1.26 1.81 4.30", "H 0.57 2.32 2.75", "H 0.30 -0.17 2.15", "H -0.69 0.38 3.51", "H 0.78 -0.57 3.78"], "nearest_atoms_of_the_slab": ["Ru 0.00 0.00 0.00", "Ru 4.09 -3.52 0.06", "O -1.03 2.95 1.24", "O 7.16 -4.13 1.24", "Ru 5.10 1.76 0.07", "O 2.06 -5.87 1.25", "Ru 4.71 -0.92 0.06", "O 8.18 1.16 1.22", "Ru 7.64 2.73 0.08", "O 3.09 -0.67 1.18", "Ru 2.51 0.99 0.15", "Ru 0.59 2.66 0.06", "Ru 1.97 -1.85 0.05", "Ru 6.64 -2.57 0.07", "Ru 5.71 4.41 0.09", "Ru 3.67 -6.21 0.09", "Ru 7.11 -0.08 0.07", "Ru 1.50 -4.34 0.08", "O 4.10 4.70 1.24", "O -2.02 -2.35 1.23", "Ru 3.00 3.49 0.08", "Ru -0.41 -2.67 0.09", "Ru 6.08 -5.37 0.09", "Ru -2.57 -0.80 0.09", "Ru 8.11 5.23 0.10", "Ru -2.09 1.70 0.09"]}}, "as_the_other_functionals_relaxed_it": {"rev-vdW-DF2": {"lattice_longer_by_percent": 0.5, "binding": "Its N is bonded to 1 Ru of the surface; 1 of its O is bonded to 1 Ru of the surface.", "bond_from_its_N_to_Ru_ang": 2.25}, "vdW-DF2": {"lattice_longer_by_percent": 3.6, "binding": "Its N is bonded to 1 Ru of the surface.", "bond_from_its_N_to_Ru_ang": 2.35}}, "orbital_levels_from_the_vacuum_eV": {"about": "An empty level within 1.2 eV of the vacuum is left out.", "r²SCAN+rVV10": {"free_adsorbate": {"highest_filled": -5.63}}}, "runs_below": "They are those on the slab with its adsorbate, and any that ran out of memory. The references' had like inputs, and are left out with their warnings. The first steps were stopped after six on purpose, which the DFT code can call a failure.", "run_times": ["relaxations with a learned potential, and not DFT (156 atoms): 37 s on one shared H100.", "search for poses with the learned potential PET-MAD-S 1.6.0 and D3 (156 atoms): 2,969 s on 16 vCPUs (AMD EPYC).", "r²SCAN+rVV10 first steps from several poses in the DFT code, 3 runs (156 atoms): 1,146 to 2,348 s each on 16 vCPUs (AMD EPYC).", "r²SCAN+rVV10 relaxation, 4 runs (156 atoms): 193 to 747 s each on 16 vCPUs (AMD EPYC).", "r²SCAN+rVV10 single point, 4 runs (156 atoms): 578 to 1,016 s each on 32 vCPUs (AMD EPYC, Intel Xeon).", "rev-vdW-DF2 relaxation (156 atoms): 980 s on 16 vCPUs (AMD EPYC).", "rev-vdW-DF2 single point (156 atoms): 145 s on 32 vCPUs (Intel Xeon).", "vdW-DF2 relaxation (156 atoms): 2,075 s on 16 vCPUs (AMD EPYC).", "vdW-DF2 single point (156 atoms): 167 s on 32 vCPUs (AMD EPYC)."]}